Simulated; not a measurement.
{"formula": "ZnCoSnO4", "space_group": "Imma", "property": "lattice thermal conductivity", "of": {"temperature_K": 600}, "method": {"name": "the phonons' Boltzmann equation with three-phonon, four-phonon and isotope scattering but none by spins, and wave-like tunnelling between branches, on forces from r²SCAN+U", "program": "The DFT code, phono3py 4.13 and FourPhonon 1.3, with our own scripts for the force constants", "known_error": "In our test of r²SCAN near 300 K on 44 crystals that are bonded in three dimensions, it lay typically 13% above single crystals' measured values and 50% above polycrystals', and one in ten was off by a factor of 2. None of those was a metal or a magnet, or held hydrogen."}, "notes": ["The crystal is taken as perfectly ordered, and any mixing of its elements on one kind of site, as in a solid solution, would usually lower the conductivity, and greatly if their masses differ widely.", "The conductivity is a mean over directions, for the perfect lattice as it is at 0 K, whether or not that survives to this temperature.", "The force constants were fitted to the forces in 50 randomly displaced supercells, with Born charges found by perturbation theory with PBEsol+U, on the crystal as relaxed in that, with a U of 3.32 eV on Co.", "The forces are those of the antiferromagnetic state that was calculated, at 0 K. Heat that the spins carry is left out, and so is their scattering of phonons. That scattering would lower the lattice's part, above all where the spins are disordered. In our test at 300 K, MnF₂, MnO and MnTe, and NiO and Fe₂O₃ with a U, came out at 0.7 to 1.4 times their measured conductivities, but Cr₂O₃ at 3.4 times.", "The strongest bonds set the cubic forces' share, which says little of a loosely held atom.", "The carriers' medians are weighted by the heat that each mode carries, and that of the free path needn't be the product of the other two. These medians follow whichever modes still carry the heat, so more scattering can raise them.", "Branches are counted from the lowest at each wavevector.", "The phonons' mesh has 630 wavevectors, and a listed mode's share of the heat is that of all its equivalent wavevectors together. The modes nearest Γ also stand for the longer waves that the mesh misses, so their shares, and those of the lowest frequencies, depend on the mesh.", "Tunnelling between branches is in the conductivity, and is left out of the shares of the heat and of the medians.", "The heat capacity and the diffusivity too are the vibrations' alone.", "Wavevectors q are in the reciprocal axes of the conventional cell.", "The values leave out spin–orbit coupling.", "The remaining notes are on the crystal's structure and ground state.", "In our tests on oxides, the gap in r²SCAN with a U missed measured ones by 0.5 eV on average, and was about as often too wide as too narrow.", "r²SCAN+U can choose the wrong magnetic order, or give one to a crystal that really has none."], "structure": {"cell": {"a": 5.982, "b": 6.237, "c": 8.691}, "sites": [["Zn", "4e", 0, 0.25, 0.6405], ["Co", "4c", 0.25, 0.25, 0.25], ["Sn", "4a", 0, 0, 0], ["O", "8h", 0, 0.016, 0.2344], ["O", "8i", 0.2333, 0.25, 0.0015]], "relaxed_in": "r²SCAN+U (U = 2.3 eV on Co)", "starting_structure": "a calculated one from the Alexandria database"}, "values": {"conductivity_W_per_m_K": 9.6, "conductivity_by_axis_W_per_m_K": {"a": 8.4, "b": 11, "c": 9.0}, "isotopically_pure_conductivity_W_per_m_K": 9.6, "conductivity_in_100_nm_grains_W_per_m_K": 5.5, "conductivity_by_axis_within_one_100_nm_grain_W_per_m_K": {"a": 4.6, "b": 6.8, "c": 5.0}, "frequency_below_which_heat_is_carried_in_100_nm_grains_cm-1": {"50%": 81, "90%": 231}, "percent_of_heat_by_the_lowest_three_branches_in_100_nm_grains": 74, "lattice_thermal_diffusivity_mm2_per_s": 2.9, "isochoric_heat_capacity_MJ_per_m3_K": 3.34, "heat_carriers": {"median_free_path_nm": 73, "median_speed_km_per_s": 3.3, "median_lifetime_ps": 19, "percent_of_heat_capacity_that_carries_half_the_heat": 0.44}, "frequency_below_which_heat_is_carried_cm-1": {"50%": 61, "90%": 145}, "percent_of_heat_by_frequency_cm-1": {"0 to 25": 6, "25 to 50": 31, "50 to 75": 27, "75 to 100": 17, "100 to 125": 8, "125 to 150": 2, "150 to 175": 2, "175 to 200": 2, "200 to 225": 1, "225 to 250": 1, "over 250": 5}, "percent_of_heat_by_branch": {"1": 27, "2": 36, "3": 23, "4": 1, "5": 2, "6": 1, "7 to 42": 10}, "modes_that_carry_the_most_heat": [{"branch": 2, "at": "q = (0, 0, 1/5)", "equivalent_wavevectors": 2, "frequency_cm-1": 28, "speed_km_per_s": 3.6, "lifetime_ps": 120, "percent_of_heat": 3.0}, {"branch": 3, "at": "q = (1/9, 0, 0)", "equivalent_wavevectors": 2, "frequency_cm-1": 37, "speed_km_per_s": 5.9, "lifetime_ps": 62, "percent_of_heat": 2.9}, {"branch": 3, "at": "q = (0, 1/7, 0)", "equivalent_wavevectors": 2, "frequency_cm-1": 53, "speed_km_per_s": 6.8, "lifetime_ps": 34, "percent_of_heat": 2.9}, {"branch": 2, "at": "q = (1/9, 0, 0)", "equivalent_wavevectors": 2, "frequency_cm-1": 21, "speed_km_per_s": 3.4, "lifetime_ps": 180, "percent_of_heat": 2.8}, {"branch": 2, "at": "q = (0, 1/7, 0)", "equivalent_wavevectors": 2, "frequency_cm-1": 28, "speed_km_per_s": 3.7, "lifetime_ps": 110, "percent_of_heat": 2.7}, {"branch": 2, "at": "q = (1/9, 1/7, 1/5)", "equivalent_wavevectors": 8, "frequency_cm-1": 45, "speed_km_per_s": 3.5, "lifetime_ps": 39, "percent_of_heat": 2.5}, {"branch": 1, "at": "q = (0, 0, 1/5)", "equivalent_wavevectors": 2, "frequency_cm-1": 26, "speed_km_per_s": 3.3, "lifetime_ps": 120, "percent_of_heat": 2.4}, {"branch": 3, "at": "q = (1/9, 1/7, 1/5)", "equivalent_wavevectors": 8, "frequency_cm-1": 79, "speed_km_per_s": 6.1, "lifetime_ps": 13, "percent_of_heat": 2.4}], "heat_capacity_weighted_anharmonic_linewidth_percent_of_frequency": 3.2, "cubic_forces_at_classical_thermal_displacements_percent_of_harmonic": 23, "four_phonon_percent_of_heat_carrying_phonons_scattering": 9, "tunnelling_percent_of_conductivity": 6}, "ground_state": {"method": "r²SCAN+U", "program": "dft", "energy_above_hull_meV_per_atom": 0, "magnetic_order": "antiferromagnetic"}, "notes_on_the_results": {"notes": ["The conductivity would be 9% higher without four-phonon scattering, and unchanged in the relaxation-time approximation.", "Our own correction for the longest sound waves, which phono3py's mesh samples poorly, gives 16% of the conductivity.", "The grains' walls are taken to scatter every phonon. The conductivity in grains includes 0.54 W/(m K) of tunnelling, which was calculated again with the walls' scattering added to the modes' widths. The values by axis within one grain include tunnelling.", "Tunnelling isn't calculated again for the mean values without four-phonon scattering and with one isotope of each element, but is held at 0.54 W/(m K).", "By the fitted force constants, the lowest optical mode at Γ is 113 cm⁻¹, with 71% of its kinetic energy on Sn and 21% on Co; and the lowest mode of the waves that double the cell, at q = (1/2, 0, 1/2), is 73 cm⁻¹, with 53% of its kinetic energy on Sn, 18% on Zn, 17% on O and 12% on Co. A mode can be low because its atoms are heavy, so these shares needn't show which atom is held most loosely.", "A separate calculation of its harmonic spectrum, by frozen waves, found no imaginary mode at its own wavevectors."]}, "run_times": {"this_property": ["Drawing of randomly displaced supercells: 2 s on 4 vCPUs (AMD EPYC).", "r²SCAN+U single point, 54 runs (spin-polarised): from 53 s (112 atoms, 4 k-points) to 4.9 min (140 atoms, 12 k-points) on 16 vCPUs, summing to 1.7 h.", "PBEsol+U single point, 2 runs (28 atoms, 36 k-points, spin-polarised): 18 to 20 s each on 4 vCPUs (AMD EPYC).", "PBEsol+U single point, 2 runs (28 atoms, spin-polarised): 13 s (120 k-points) and 22 s (192 k-points) on 16 vCPUs (AMD EPYC).", "PBEsol+U search for the lowest filling of the orbitals (28 atoms, 8 k-points, spin-polarised, light settings): 1.9 min on 4 vCPUs (AMD EPYC).", "PBEsol+U relaxation (28 atoms, 72 k-points, spin-polarised, 5 steps): 19 s on 16 vCPUs (AMD EPYC).", "PBEsol+U single point with band energies, 2 runs (28 atoms, 120 k-points, spin-polarised): 21 s (bands at 4 k-points) and 35 s (bands at 102 k-points) on 16 vCPUs.", "PBEsol+U DFPT permittivity and Born charges with their ground state (28 atoms, 120 k-points, further k-points of its own for the field's response, spin-polarised): 7.8 min on 16 vCPUs (AMD EPYC).", "phono3py and FourPhonon, phonon Boltzmann transport with three-phonon scattering and randomly sampled four-phonon processes, after a fit of force constants to given forces (14 atoms, 630 three-phonon q-points): 4.2 min on 16 vCPUs (AMD EPYC).", "Together these used 31 vCPU-hours."]}}